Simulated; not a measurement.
{"formula": "K4Mn3F10", "space_group": "I4/mmm", "property": "effective masses", "method": {"name": "r²SCAN+U without spin–orbit coupling or phonons, as the bare bands' conductivity masses, averaged over each edge's carriers at 300 K", "program": "The DFT code and BoltzTraP2 26.3.1"}, "notes": ["A carrier's mass is the harmonic mean over directions.", "The distance to the next band is the least at one k-point, among the states within 0.1 eV of the edge.", "The moments are held in their order, which a real crystal may have lost at 300 K. Another order, even of nearly the same energy, can halve or double a heavy mass.", "Values are capped at 50 mₑ. A heavier mass is only rough, and the interpolation's noise can make it far too light.", "These masses can depend strongly on the U, and with the same U two codes differed by a quarter in one of our tests. Real carriers in such a crystal may hop as small polarons, which are left out.", "The remaining notes are on the crystal's structure and ground state.", "In our tests on five chlorides and bromides, the gap in r²SCAN with a U was up to 1.5 eV too narrow. We have tested no fluoride, whose gap may be several eV too narrow.", "r²SCAN+U can choose the wrong magnetic order, or give one to a crystal that really has none."], "caution": "Some of these results are doubtful; see the notes after them.", "values": {"electron_mass_mₑ": 0.55, "electron_masses_by_direction_mₑ": {"in the ab plane": 0.54, "along c": 0.58}, "electron_density_of_states_mass_mₑ": 0.54, "effective_density_of_conduction_states_at_300_K_per_cm3": 1e+19, "distance_to_the_next_conduction_band_of_its_spin_eV": 0.54, "hole_mass_mₑ": 35, "hole_masses_by_direction_mₑ": {"in the ab plane": 28, "along c": "over 50"}, "hole_density_of_states_mass_mₑ": 16, "effective_density_of_valence_states_at_300_K_per_cm3": 1.6e+21, "distance_to_the_next_valence_band_of_its_spin_eV": 0.0}, "structure": {"cell": {"a": 4.192, "c": 29.895}, "sites": [["K", "4e", 0, 0, 0.2969], ["K", "4e", 0, 0, 0.4307], ["Mn", "2a", 0, 0, 0], ["Mn", "4e", 0, 0, 0.141], ["F", "4c", 0, 0.5, 0], ["F", "4e", 0, 0, 0.0703], ["F", "4e", 0, 0, 0.2108], ["F", "8g", 0, 0.5, 0.1394]], "relaxed_in": "r²SCAN+U (U = 1.7 eV on Mn)", "starting_structure": "a calculated one from the Alexandria database"}, "ground_state": {"method": "r²SCAN+U", "program": "dft", "energy_above_hull_meV_per_atom": 0, "magnetic_order": "antiferromagnetic"}, "notes_on_the_results": {"notes": ["Holes: 27.5 mₑ in the ab plane and 81 along c, with a harmonic mean of 35.3. Their density-of-states mass, with all bands and valleys, is 15.8 mₑ. At the edge's own wavevector, the next band of its spin lies 0.07 eV lower. Among the states within 0.1 eV of the edge, that vertical distance falls to zero.", "The magnetic cell is twice as large as the crystal's primitive cell. That folds the bands, so the next band can be the same one, brought from another wavevector."], "on_the_method": {"known_error": "We have no test on magnets or on bands as narrow as its holes', whose masses depend strongly on the functional and the U, and whose real carriers often hop as small polarons."}}, "run_times": {"this_property": ["r²SCAN+U single point with band energies, 6 runs (34 atoms, 80 k-points, spin-polarised): from 28 s (bands at 14 k-points) to 12 min (bands at 320 k-points) on 16 vCPUs (Intel Xeon), summing to 23 min.", "BoltzTraP2, band interpolation and Boltzmann transport (34 atoms, 16 bands, 201 irreducible k-points): 8 s on 4 vCPUs (AMD EPYC).", "Together these used 6.1 vCPU-hours."]}}